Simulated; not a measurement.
{"formula": "MnAlF5", "space_group": "Cmcm", "property": "dielectric response", "method": {"name": "r²SCAN+U (U = 1.7 eV on Mn) finite displacements for the vibrations and the Born charges, by forces and Berry phases, and HSE06 perturbation theory for the electronic permittivity, at 0 K, in its magnetic order and averaged over that order's domains", "program": "dft", "known_error": "In our tests of this method on magnetic insulators in which HSE06 gave a value, most of them with a U, the electronic permittivity was typically 5% from the measured one (12 crystals, whose mean errors reached 10%), and the static one typically 7% (15, many measured at room temperature, whose mean errors reached 21%)."}, "notes": ["Perturbation theory here doesn't take r²SCAN with spin, so the electronic permittivity is HSE06's, on the same structure.", "The indices and the reflectance, at normal incidence, hold well below the gap and above the vibrations, and the polarisability is by Clausius and Mossotti's relation. A single permittivity is a mean over directions, and the single index and the reflectance follow from the mean electronic permittivity. The principal indices are listed lowest first, and the birefringence is their spread.", "Tensors have x along a and y in the plane of a and b, and a Born tensor is that of the atom at its site's listed position, with a row for each direction of the field. An element's sites are numbered in the structure's order.", "The listed frequencies are harmonic, at Γ and transverse, with each degenerate set given once. Stability away from Γ wasn't calculated.", "The remaining notes are on the crystal's structure and ground state.", "In our tests on five chlorides and bromides, the gap in r²SCAN with a U was up to 1.5 eV too narrow. We have tested no fluoride, whose gap may be several eV too narrow.", "r²SCAN+U can choose the wrong magnetic order, or give one to a crystal that really has none."], "values": {"static_permittivity": 7.29, "electronic_permittivity": 2.03, "ionic_permittivity": 5.26, "refractive_index": 1.43, "principal_refractive_indices": [1.419, 1.424, 1.435], "birefringence": 0.017, "reflectance_below_the_gap": 0.031, "electronic_polarisability_Å3_per_formula_unit": 5.17, "static_permittivity_tensor": [[7.93, 0, 0], [0, 5.64, 0], [0, 0, 8.3]], "electronic_permittivity_tensor": [[2.06, 0, 0], [0, 2.03, 0], [0, 0, 2.01]], "born_charges_e": [{"site": "Mn", "mean": 2.34, "tensor": [[2.51, 0, 0], [0, 2.33, 0.11], [0, 0.16, 2.16]]}, {"site": "Al", "mean": 3.01, "tensor": [[2.94, 0, 0], [0, 3.03, 0], [0, 0, 3.06]]}, {"site": "F1", "mean": -1.07, "tensor": [[-1.63, 0, 0], [0, -0.77, 0], [0, 0, -0.82]]}, {"site": "F2", "mean": -1.04, "tensor": [[-0.7, 0, 0], [0, -1.31, -0.47], [0, -0.46, -1.1]]}, {"site": "F3", "mean": -1.1, "tensor": [[-1.21, 0, 0], [0, -0.98, 0.35], [0, 0.35, -1.1]]}], "infrared_active_frequencies_cm-1": [64, 133, 151, 176, 213, 224, 241, 256, 260, 317, 348, 387, 415, 444, 526, 619, 651, 670], "permittivity_that_each_adds": [0.51, 1.21, 0.93, 0.48, 0.0, 0.11, 0.24, 0.0, 0.4, 0.0, 0.63, 0.0, 0.0, 0.07, 0.14, 0.24, 0.17, 0.12], "other_optical_frequencies_cm-1": [48, 101, 103, 147, 178, 184, 185, 209, 227, 233, 276, 297, 314, 345, 398, 424, 431, 552, 629, 670, 733], "highest_polar_longitudinal_frequency_cm-1": 759}, "structure": {"cell": {"a": 3.59, "b": 9.897, "c": 9.52}, "sites": [["Mn", "4a", 0, 0, 0], ["Al", "4c", 0, 0.2952, 0.25], ["F", "4c", 0, 0.8079, 0.25], ["F", "8f", 0, 0.1712, 0.1165], ["F", "8f", 0, 0.4279, 0.1154]], "relaxed_in": "r²SCAN+U (U = 1.7 eV on Mn)", "starting_structure": "a measured one from the Crystallography Open Database"}, "ground_state": {"method": "r²SCAN+U", "program": "dft", "energy_above_hull_meV_per_atom": 12, "magnetic_order": "antiferromagnetic"}, "notes_on_the_results": {"notes": ["Of the 5.26 that the ions add to the mean permittivity, 1.21 comes from the vibration at 133 cm⁻¹ (kinetic energy 60% Mn and 34% F), 0.93 from that at 151 cm⁻¹ (74% Mn and 25% F) and 0.63 from that at 348 cm⁻¹ (60% F and 38% Al). The lowest vibration that adds 0.1 or more is at 64 cm⁻¹ (93% F), and adds 0.51. The polar vibrations' mean frequency, weighted by what each adds and taken over inverse squares, is 140 cm⁻¹.", "The lowest optical vibration's kinetic energy is 97% F, and the highest one's 52% Al and 48% F.", "The structure's symmetry forbids piezoelectricity.", "For comparison, the crystal was relaxed again and calculated wholly in PBEsol, with a U of 3.9 eV on Mn. Its volume there is 1.0% larger. That gives a mean electronic permittivity of 2.17 and a static one of 8.00, with the lowest vibration at 51 cm⁻¹. That relaxation, and any run in PBEsol with phonons or Berry phases, count in this record's times, but not in its values."]}, "run_times": {"this_property": ["r²SCAN+U finite-difference Γ-point phonons with their ground state (28 atoms, 40 k-points, spin-polarised): 19 min on 16 vCPUs (AMD EPYC).", "r²SCAN+U single point with Berry-phase polarisation, 24 runs (28 atoms, 60 k-points, spin-polarised): 53 s to 3.6 min each on 16 vCPUs, summing to 47 min.", "HSE06 single point (28 atoms, 8 k-points, spin-polarised): 26 s on 16 vCPUs (AMD EPYC).", "HSE06 DFPT permittivity and Born charges with their ground state (28 atoms, 8 k-points, spin-polarised): 7.8 min on 16 vCPUs (AMD EPYC).", "PBEsol+U single point (28 atoms, 40 k-points, spin-polarised): 15 s on 4 vCPUs (AMD EPYC).", "PBEsol+U single point (28 atoms, 108 k-points, spin-polarised): 13 s on 16 vCPUs (AMD EPYC).", "PBEsol+U relaxation (28 atoms, 40 k-points, spin-polarised, 6 steps): 7 s on 16 vCPUs (AMD EPYC).", "PBEsol+U single point with band energies, 2 runs (28 atoms, 108 k-points, spin-polarised): 13 s (bands at 5 k-points) and 22 s (bands at 92 k-points) on 16 vCPUs (AMD EPYC).", "PBEsol+U DFPT Γ-point phonons, permittivity and Born charges with their ground state (28 atoms, 36 k-points, spin-polarised): 16 min on 16 vCPUs (AMD EPYC).", "Together these used 24 vCPU-hours."]}}